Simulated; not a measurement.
{"formula": "Mn4CuAlC2", "space_group": "P-6m2", "property": "relaxed structure and formation energy", "method": {"name": "r²SCAN", "program": "dft", "known_error": "On magnetic metals in our tests, it missed measured formation enthalpies by 0.08 eV per atom and volumes by 2% on average. Its competing phases and elements may have used any of our builds. Put on one zero, their energies agreed within 0.13 meV per atom in nine of ten, but about one magnetic run in fifty ended in another state."}, "notes": ["A learned potential took the relaxation's first steps, and DFT finished it. No distortion of lower symmetry was looked for, except any that an order of spins or orbitals brings, so the crystal may be unstable against one.", "The hull is built from a list of measured and predicted phases of these elements, in the same method. Most of those were relaxed by a learned potential and then loosely by DFT, which in a few left the potential's cell as it was.", "In our tests the cohesive energies of 22 transition metals missed by 0.4 eV per atom on average, and a compound carries its elements' errors in proportion.", "The states at the Fermi level are averaged over about 0.1 eV.", "A label such as Mn1 counts that element's sites, in the structure's order.", "Our list of phases has no other structure of this formula, so none was compared.", "r²SCAN can give a metal moments that are too large, or that the real one lacks, and can choose the wrong order."], "structure": {"cell": {"a": 2.851, "c": 12.659}, "sites": [["Mn", "2g", 0, 0, 0.3336], ["Mn", "2h", "1/3", "2/3", 0.1609], ["Cu", "1a", 0, 0, 0], ["Al", "1d", "1/3", "2/3", 0.5], ["C", "2i", "2/3", "1/3", 0.2478]], "relaxed_in": "r²SCAN", "before_relaxation": {"source": "a calculated one from the Open Quantum Materials Database", "space_group": "P-6m2", "cell": {"a": 2.841, "c": 12.553}, "sites": [["Mn", "2g", 0, 0, 0.3362], ["Mn", "2h", "1/3", "2/3", 0.1645], ["Cu", "1a", 0, 0, 0], ["Al", "1d", "1/3", "2/3", 0.5], ["C", "2i", "2/3", "1/3", 0.2494]]}}, "values": {"formation_energy_eV_per_atom": -0.088, "energy_above_hull_meV_per_atom": 58, "cohesive_energy_eV_per_atom": 4.54, "band_gap_eV": 0.0, "states_at_fermi_level_per_eV_per_atom": 0.24, "unenhanced_sommerfeld_coefficient_mJ_per_K2_per_mol_of_atoms": 0.55, "density_g_per_cm3": 6.23, "volume_Å3_per_atom": 11.14, "magnetic_order": "antiferromagnetic", "kind_of_order_is_decided_in_this_method": true, "net_moment_μB_per_formula_unit": 0.0, "dimensions_of_bonding": 3, "is_polar": false, "nearest_neighbours_Å": {"Mn–C": 1.97, "Mn–Cu": 2.62, "Mn–Al": 2.67}, "neighbours": {"Mn1": "3 C at 1.97 Å, 3 Al at 2.67 Å and 9 Mn (3 at 2.74 and 6 at 2.85 Å)", "Mn2": "3 C at 1.98 Å, 3 Cu at 2.62 Å and 9 Mn (3 at 2.74 and 6 at 2.85 Å)", "Cu": "6 Mn at 2.62 Å and 6 Cu at 2.85 Å [anticuboctahedron]", "Al": "6 Mn at 2.67 Å and 6 Al at 2.85 Å [anticuboctahedron]", "C": "6 Mn (3 at 1.97 and 3 at 1.98 Å) [CMn₆ octahedron]"}, "lowest_mixture_of_other_formulas": [{"formula": "Mn2AlC", "space_group": "P6_3/mmc", "share_of_atoms": 0.5, "formation_energy_eV_per_atom": -0.203, "structure_is_by_analogy": true}, {"formula": "Mn2Cu", "space_group": "I4/mmm", "share_of_atoms": 0.375, "formation_energy_eV_per_atom": -0.118, "structure_is_from": "our own calculations"}, {"formula": "C", "share_of_atoms": 0.125}], "energy_above_that_mixture_meV_per_atom": 58}, "notes_on_the_results": {"notes": ["Through its 3 C, each Mn shares edges with 3 Mn, and corners with 9 Mn (Mn–C–Mn 92 to 180°). That count leaves out Cu and Al.", "The formation energy is relative to antiferromagnetic δ-Mn (lower in r²SCAN than its usual form), fcc Cu, fcc Al and graphite.", "It has no gap, as the valence and conduction bands overlap, by at least 0.66 eV."]}, "run_times": {"relaxation_and_ground_state": ["The learned potential PET-OMat, first guess at the structure, which DFT may not use (8 atoms): 11 s on 4 vCPUs (AMD EPYC).", "r²SCAN single point, 15 runs (8 atoms): from 10 s (128 k-points, spin-polarised) to 36 s (1,156 k-points, spin-polarised) on 4 vCPUs (Intel Xeon), summing to 4.8 min.", "r²SCAN single point, 14 runs (16 atoms, spin-polarised): from 8 s to 46 s (both of those: 392 k-points, light settings) on 16 vCPUs, summing to 5.2 min.", "r²SCAN relaxation, 7 runs (spin-polarised): from 7 s (8 atoms, 507 k-points, 6 steps) to 58 s (16 atoms, 216 k-points, 8 steps) on 16 vCPUs, summing to 2.5 min.", "r²SCAN single point with band energies, 3 runs (16 atoms, 578 k-points, spin-polarised): from 12 s (bands at 11 k-points) to 1.8 min (bands at 383 k-points) on 16 vCPUs, summing to 2.9 min.", "Together these used 3.2 vCPU-hours."]}}